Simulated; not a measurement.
{"formula": "Na2HgO2", "space_group": "I4/mmm", "property": "point defect", "of": {"defect": "Na vacancy"}, "method": {"name": "HSE06 supercell at one k-point, with the atoms held where r²SCAN left them after a search in PBEsol, and corrected for its size", "program": "VASP 6.6.1, with our DFT code for the band gap and the permittivities, and pydefect 0.10.1 for the correction", "known_error": "This sort of defect wasn't checked systematically, but donors' levels deeper than 0.1 eV were 0.3 eV from measured ones on average, and anion vacancies' 0.5 eV; it binds localised holes less deeply than our study in r²SCAN, by up to 2 eV in the widest gaps."}, "notes": ["Charges from +1 to −1 were calculated, in a supercell of 60 atoms whose images lie 9.8 Å apart. There, at one mean-value k-point, away from Γ, VASP relaxed eight defect structures with PBEsol, and then, with r²SCAN, the best at each charge that the defect held. A relaxation stops, often at its first step in the second functional, once it is predicted to gain under 4 meV more in the first or 8 meV in the second, and that gain is counted. One that runs out of steps may have up to 50 meV left. The size correction (after Kumagai and Oba) uses a static permittivity of 5.8 to 7.3 by axis.", "Only the nearest neighbours are listed, so longer bonds may be left out.", "The remaining notes are on the crystal's structure and ground state.", "The gap in r²SCAN is typically 20 to 30% too narrow, by our tests."], "caution": "Some of these results are doubtful; see the notes after them.", "values": {"host_band_gap_eV": 2.96, "stable_charges": null, "transition_levels": [{"charges": "+1/0", "above_valence_band_eV": null, "below_conduction_band_eV": null}, {"charges": "0/-1", "above_valence_band_eV": null, "below_conduction_band_eV": null}]}, "structure": {"cell": {"a": 3.388, "c": 13.296}, "sites": [["Na", "4e", 0, 0, 0.3229], ["Hg", "2a", 0, 0, 0], ["O", "4e", 0, 0, 0.1487]], "relaxed_in": "r²SCAN", "starting_structure": "a measured one from the Crystallography Open Database"}, "ground_state": {"method": "r²SCAN", "program": "our DFT code", "energy_above_hull_meV_per_atom": 0, "magnetic_order": "none"}, "notes_on_the_results": {"notes": ["VASP then ran HSE06 on three of the defect's structures and on the perfect cell, with the atoms held. Those are the states that were stable in r²SCAN or might become so, and the hybrid hasn't tested any other charge. The valence-band top is the perfect cell's highest level, moved by r²SCAN's step from its k-point to the true top, and the gap of 3.0 eV is HSE06's by our DFT code. These values leave out spin–orbit coupling, which narrows the ground state's gap by 0.09 eV.", "As the Fermi level rises through the gap, the defect's charge seems to go from +1 to 0, then −1. (+1/0) isn't settled: at a charge of 0, the study in r²SCAN, with self-interaction taken out, traps its hole, and the hybrid binds it less than that study does, and by under 0.6 eV if at all, on a structure from that study. The charge of +1 may not be stable at all, since the state at a charge of 0 may lie lower. (0/−1) isn't settled: at a charge of 0, the study in r²SCAN, with self-interaction taken out, traps its hole, and the hybrid binds it less than that study does, and by under 0.6 eV if at all, on a structure from that study. Whatever that state's energy, the charges +1 and −1 cross 0.42 eV above the valence-band top and 2.53 eV below the conduction-band bottom, so the acceptor level is at least that deep.", "Counting from the valence-band top, the study from r²SCAN's energies, in the same gap, has (0/−1) at 0.88 eV. That study's energy at a charge of 0 isn't plain r²SCAN's, whose self-interaction tends to spread a carrier. The trapped hole's energy is taken from its orbital, as calculated in the same structure without that carrier.", "At a charge of −1, its 5 nearest O (at first 2.32 to 2.43 Å away) move about 0.2 Å outwards. At a charge of +1, one O atom nearby moves 1.0 Å towards the site, and then has 1 O at 1.52 Å, while one other O atom moves 0.9 Å towards the site.", "At a charge of +1, HSE06 leaves a force of 0.9 eV/Å, net of any in the perfect cell, on an atom, so that state might gain up to some tenths of an eV by relaxing. With self-interaction taken out, the study in r²SCAN traps a hole 0.88 eV from the valence-band top, at a charge of 0. Methods can differ by half an eV or more on such a carrier, even on one structure.", "These further numbers aren't settled. A state at a charge of 0 isn't counted, since a carrier is bound less than in r²SCAN with its self-interaction taken out. If it is counted, then by HSE06's own states, at +1, 0 and −1, (+1/0) lies 0.31 eV above the valence-band top, and (0/−1) lies 0.54 eV above the valence-band top. The energy of so spread a hole depends on the cell. At its one k-point, the perfect crystal's highest filled level lies 0.05 eV below the valence-band top, and the hole gains up to 0.14 eV by exchange with itself.", "No starting structure put a second hole into the first one's distortion, so a state with two may lie lower than any here, which would deepen its level or add one.", "HSE06 often makes so wide a gap too narrow, by a few tenths of an eV or, in the widest, by over 2 eV, so levels may lie further from one edge or both than is given, and one just inside the true gap may be missed.", "The remaining notes are on the crystal's structure and ground state.", "Learned potentials relaxed some other structures of this formula and put them higher, and DFT didn't calculate them, so one may still be lower."]}, "run_times": {"this_property": ["Our DFT code, r²SCAN single point (5 atoms, 147 k-points): 3 s on 4 vCPUs (AMD EPYC).", "Our DFT code, HSE06 single point with band energies, 2 runs (5 atoms, 147 k-points): 14 s (bands at 1 k-point) and 19 s (bands at 2 k-points) on 16 vCPUs (AMD EPYC).", "Our DFT code, r²SCAN single point with band energies (5 atoms, 243 k-points, bands at 4 k-points): 5 s on 4 vCPUs (AMD EPYC).", "Our DFT code, r²SCAN DFPT Γ-point phonons, permittivity and Born charges with their ground state (5 atoms, 243 k-points, further k-points of its own for the field's response): 24 s on 4 vCPUs (AMD EPYC).", "pydefect, finite-size charge corrections, 15 runs: 2 to 4 s each on 4 vCPUs (AMD EPYC), summing to 43 s.", "Its runs, timed or not, include those on the perfect crystal, and the semilocal search for the defect's structures."]}}